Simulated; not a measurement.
{"formula": "La3RhGa2", "space_group": "Pnma", "property": "Bader charges", "method": {"name": "r²SCAN, with Bader's analysis of the density", "program": "our DFT code", "known_error": "In our tests on over 100 crystals, our DFT code's and VASP's mean charges of an element differed by 0.01 e in the median, and by about 0.3 e at most, in perchlorates, where our DFT code's match a calculation with all the electrons."}, "notes": ["Sites are numbered by element in the order of the structure's list, and are given only where an element's atoms differ by 0.05 e or more.", "A Bader charge is not an oxidation state: in a salt it's usually smaller, and in an alloy it also counts how the atoms share the space.", "Our own script averages the atoms' charges, and gives any maximum of the density on a bond between two like atoms of a non-metal or metalloid to those atoms.", "Electrons between the atoms, as in an electride, count as an atom's unless the density has a maximum there."], "values": {"mean_charges_e": {"La": 1.22, "Rh": -1.34, "Ga": -1.16}, "charges_of_unlike_sites_e": {"La1": 1.25, "La2": 1.19, "La3": 1.21, "Ga1": -1.28, "Ga2": -1.03}, "mean_basin_volumes_Å3": {"La": 26.6, "Rh": 24.4, "Ga": 30.0}}, "structure": {"cell": {"a": 12.566, "b": 4.214, "c": 12.395}, "sites": [["La", "4c", 0.0436, 0.25, 0.1285], ["La", "4c", 0.2353, 0.25, 0.7921], ["La", "4c", 0.3846, 0.25, 0.0477], ["Rh", "4c", 0.1383, 0.25, 0.3783], ["Ga", "4c", 0.3085, 0.25, 0.4991], ["Ga", "4c", 0.486, 0.25, 0.8109]], "relaxed_in": "r²SCAN", "starting_structure": "a calculated one from the Alexandria database"}, "ground_state": {"method": "r²SCAN", "program": "our DFT code", "energy_above_hull_meV_per_atom": 33, "magnetic_order": "none"}, "run_times": {"this_property": ["Our DFT code, r²SCAN single point with Bader charges (24 atoms, 144 k-points): 58 s on 16 vCPUs (Intel Xeon)."]}}